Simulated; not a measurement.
{"formula": "Sc6As2SeS3", "space_group": "C2/m", "property": "relaxed structure and formation energy", "method": {"name": "r²SCAN", "program": "dft", "known_error": "On compounds other than oxides and halides in our tests, it missed measured formation enthalpies by 0.06 eV per atom and volumes by 1.6% on average. Its competing phases and elements may have used any of our builds. Put on one zero, their energies agreed within 0.13 meV per atom in nine of ten, but about one magnetic run in fifty ended in another state."}, "notes": ["A learned potential took the relaxation's first steps, and DFT finished it. No distortion of lower symmetry was looked for, except any that an order of spins or orbitals brings, so the crystal may be unstable against one.", "The hull is built from a list of measured and predicted phases of these elements, in the same method. Most of those were relaxed by a learned potential and then loosely by DFT, which in a few left the potential's cell as it was.", "In our tests the cohesive energies of 22 transition metals missed by 0.4 eV per atom on average, and a compound carries its elements' errors in proportion.", "The states at the Fermi level are averaged over about 0.1 eV.", "A label such as Sc1 counts that element's sites, in the structure's order.", "The formation energy is relative to hcp Sc (ferromagnetic in r²SCAN, unlike the real metal; the moments lower that metal by about 40 meV per Sc atom), black As (not its usual form), trigonal Se and orthorhombic S₈.", "Our list of phases has no other structure of this formula, so none was compared."], "structure": {"cell": {"a": 16.469, "b": 3.775, "c": 7.563, "beta": 103.26}, "sites": [["Sc", "4i", 0.166, 0, 0.5846], ["Sc", "4i", 0.172, 0, 0.085], ["Sc", "4i", 0.4996, 0, 0.2672], ["As", "4i", 0.3338, 0, 0.6681], ["Se", "2a", 0, 0, 0], ["S", "2c", 0, 0, 0.5], ["S", "4i", 0.335, 0, 0.1661]], "relaxed_in": "r²SCAN", "before_relaxation": {"source": "a calculated one from the Alexandria database", "space_group": "C2/m", "cell": {"a": 16.517, "b": 3.781, "c": 7.575, "beta": 103.28}, "sites": [["Sc", "4i", 0.1655, 0, 0.5855], ["Sc", "4i", 0.1725, 0, 0.0842], ["Sc", "4i", 0.4993, 0, 0.2672], ["As", "4i", 0.3337, 0, 0.668], ["Se", "2a", 0, 0, 0], ["S", "2c", 0, 0, 0.5], ["S", "4i", 0.3352, 0, 0.1661]]}}, "values": {"formation_energy_eV_per_atom": -1.907, "energy_above_hull_meV_per_atom": 18, "cohesive_energy_eV_per_atom": 5.35, "band_gap_eV": 0.0, "states_at_fermi_level_per_eV_per_atom": 0.42, "unenhanced_sommerfeld_coefficient_mJ_per_K2_per_mol_of_atoms": 0.99, "density_g_per_cm3": 4.32, "volume_Å3_per_atom": 19.07, "magnetic_order": "none", "dimensions_of_bonding": 3, "is_polar": false, "nearest_neighbours_Å": {"Sc–S": 2.58, "Sc–As": 2.67, "Sc–Se": 2.76}, "neighbours": {"Sc1": "3 S (1 at 2.66 and 2 at 2.67 Å), 3 As at 2.69 Å and 12 Sc at 3.69 to 3.81 Å [ScS₃As₃ octahedron]", "Sc2": "3 S (1 at 2.61 and 2 at 2.66 Å), 2 As at 2.67 Å, 1 Se at 2.76 Å and 8 Sc at 3.65 to 3.80 Å [ScS₃As₂Se octahedron]", "Sc3": "3 S (2 at 2.58 and 1 at 2.64 Å), 1 As at 2.67 Å, 2 Se at 2.77 Å and 7 Sc at 3.52 to 3.77 Å [ScS₃AsSe₂ octahedron, angles 86 to 94°]", "As": "6 Sc (3 at 2.67 and 3 at 2.69 Å)", "Se": "6 Sc (2 at 2.76 and 4 at 2.77 Å)", "S1": "6 Sc (4 at 2.58 and 2 at 2.66 Å)", "S2": "6 Sc at 2.61 to 2.67 Å"}, "lowest_mixture_of_other_formulas": [{"formula": "Sc3As2S", "space_group": "Immm", "share_of_atoms": 0.5, "formation_energy_eV_per_atom": -1.797, "structure_is_from": "OQMD"}, {"formula": "Sc2SeS", "space_group": "P6_3/mmc", "share_of_atoms": 0.333, "formation_energy_eV_per_atom": -2.017, "structure_is_by_analogy": true}, {"formula": "ScS", "space_group": "P6_3/mmc", "share_of_atoms": 0.167, "formation_energy_eV_per_atom": -2.123, "structure_is_by_analogy": true}], "energy_above_that_mixture_meV_per_atom": 18}, "notes_on_the_results": {"notes": ["Through its 3 As and 3 S, Sc1 shares edges with 12 Sc, and corners with 6 Sc (Sc–S/As–Sc 177 to 180°). Through its 2 As, 1 Se and 3 S, Sc2 shares edges with 12 Sc, and corners with 6 Sc (Sc–S/As/Se–Sc 177 to 180°). Through its 1 As, 2 Se and 3 S, Sc3 shares edges with 12 Sc, and corners with 6 Sc (Sc–S/As/Se–Sc 177 to 180°).", "No lower state came from starting with parallel spins."]}, "run_times": {"relaxation_and_ground_state": ["The learned potential PET-MAD, first guess at the structure, which DFT may not use (12 atoms): 16 s on 4 vCPUs (AMD EPYC).", "r²SCAN single point, 2 runs (12 atoms): 8 s (36 k-points, spin-polarised) and 12 s (160 k-points, light settings) on 4 vCPUs (AMD EPYC).", "r²SCAN single point, 3 runs (12 atoms): from 10 s (160 k-points, spin-polarised, light settings) to 13 s (450 k-points) on 16 vCPUs (AMD EPYC), summing to 34 s.", "r²SCAN relaxation (12 atoms, 200 k-points, 4 steps): 13 s on 16 vCPUs (AMD EPYC).", "r²SCAN single point with band energies (12 atoms, 240 k-points, bands at 282 k-points): 16 s on 16 vCPUs (AMD EPYC).", "Together these used 19 vCPU-minutes."]}}